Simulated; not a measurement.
{"step": "CH2C(O)CHCCHC* + O* → CHC(O)CHCCHC* + OH*", "face": "Ru(0001)", "about": "Part of a network of reactions for the thermal atomic layer deposition of Ru on itself. The slab was cut from the crystal at rev-vdW-DF2's lattice (a = 2.711, c = 4.276 Å), and is 6.4 Å thick, with its lowest 50% of atoms held. In rev-vdW-DF2's tests of this slab with Cl, CO and an adatom, a finer k-mesh than the energies' moved an energy of adsorption by up to 0.01 eV (0.5%), a wider cell (where the site was the same) by 0.01 eV (0.6%), and more held layers by 0.07 eV (3.3%), where the percentages are of those energies' mean size.", "method": "Plane-wave PAW DFT in our DFT code. rev-vdW-DF2 made the structures and vibrations, from starts that learned potentials proposed, and r²SCAN+rVV10, optB88-vdW and RPBE are single points on those structures. optB88-vdW is close kin to rev-vdW-DF2, so their agreement shows little, and RPBE has no dispersion, so it binds large fragments too weakly. A star marks what is adsorbed. Each fragment is alone in its cell on a clean face, where a film that grows is crowded and rough. Energies are electronic, with no zero-point energy unless they say so. The slab is Ru64, with its lowest 32 atoms held, in a cell of 1.02 nm² by 22.5 Å, with a dipole correction. Its k-mesh is 2×2 shifted for structures and 3×3 shifted for energies, which are extrapolated from a Gaussian smearing of 0.2 eV. Each energy had a search for lower electronic states. rev-vdW-DF2's also tested for a magnet, and the other methods have spin only where it found one. Wavenumbers are with the slab held still, so by the reduced mass the stretch of a bond to one of its atoms is too low, by up to about half where that atom is much the lighter. Reactants and products are each at their lowest found, and apart, from runs that aren't among those timed here. Atoms count as bonded within 1.22 times the sum of their covalent radii plus 0.1 Å, and hollows of different stacking aren't told apart.", "search": "The learned potential PET-MAD began 18 scans and 40 guesses with the bonds half made, and refined the lowest, which it also tried at 24 other places. Another learned potential climbed from 32 copies of the lowest tops. DFT tried 3 of the lowest paths, and a lower one may exist. Moves between sites and conformers are taken to be faster than the step. One calculator jumped between all these structures, which is the likely cause of any warning on its trajectory's energy.", "known_errors": ["Against 15 barriers of small molecules on Ru, Rh, Ir and NiAl, derived from measurements (three are those of functionals that match molecular beams, one of them RPBE), the mean absolute error was 0.41 eV (46% of the mean size) in rev-vdW-DF2, 0.50 (55%) in r²SCAN+rVV10, 0.35 (39%) in optB88-vdW and 0.16 (18%) in RPBE. On average rev-vdW-DF2 put the 7 from the gas 0.56 eV (77%) too low, the 5 splittings on the surface 0.29 eV (31%) too low and the 3 recombinations 0.28 eV (22%) too high. In rev-vdW-DF2, 29 differences between them of over 0.2 eV (0.87 on average) were 58% off, and 86% had the right sign. So rev-vdW-DF2 missed our pass mark (0.2 eV and 25%, with differences under 50% off and 85% right in sign). RPBE met it. Trends between faces are barely tested. No measured case had a halogen, a precursor or a large ligand, or was on Mo or a silicide.", "A random 162 steps were searched again on PET-MAD alone, about three times as hard and from another seed. In rev-vdW-DF2 its top was over 0.1 eV lower (about 14% of a typical barrier) in 24, and that much higher in 11. Only 10 of the lower ones were converged saddles that lead to the products, and those were at most 0.5 eV lower.", "As a test of the program alone, VASP made r²SCAN+rVV10 single points on the same structures for 1099 steps of smaller fragments without spin. Its barriers differed from our DFT code's by a mean 0.004 eV (0.6% of their mean size), and by at most 0.03."], "outcome": "The top is a saddle that was converged on DFT's forces, with a negative curvature along its mode. DFT relaxations from its two sides gave the structures before and after it. Those could stop at 0.05 eV/Å, so either may be a shelf and no true minimum.", "top_above_the_reactants_eV": {"rev-vdW-DF2": 1.93, "r²SCAN+rVV10": 2.05, "optB88-vdW": 2.06, "RPBE": 2.0, "range": "0.13 eV, 6% of their mean size (0.13 eV without RPBE)"}, "reaction_energy_eV": {"rev-vdW-DF2": 0.97, "r²SCAN+rVV10": 1.0, "optB88-vdW": 1.05, "RPBE": 1.01, "range": "0.08 eV, 8% of their mean size (0.08 eV without RPBE)", "signs": "agree"}, "rates": {"about": "By transition-state theory, at kT/h over the highest in free energy of the top and the two sides, with no tunnelling, diffusion or count of equivalent paths. Where two fragments meet, a constant is per site, and is to be multiplied by both coverages. The adsorbate's atoms vibrate harmonically on a rigid slab, with imaginary modes and those under 50 cm⁻¹ raised to that, which understates the entropy of what is loosely bound.", "°C": [200, 300, 400], "forward": {"rev-vdW-DF2_zero_point_change_to_the_top_eV": -0.18, "rev-vdW-DF2_prefactor_over_the_top_at_300_°C_per_s": "8.1e+12", "log10_rate_constant_per_s": {"rev-vdW-DF2": [-5.9, -2.5, -0.2], "r²SCAN+rVV10": [-7.1, -3.5, -1.0], "optB88-vdW": [-7.2, -3.6, -1.1], "RPBE": [-6.6, -3.1, -0.7], "range": [1.3, 1.1, 0.9], "range_without_RPBE": [1.3, 1.1, 0.9]}}, "backward": {"rev-vdW-DF2_zero_point_change_to_the_top_eV": -0.13, "rev-vdW-DF2_prefactor_over_the_top_at_300_°C_per_s": "3.7e+12", "log10_rate_constant_per_s": {"rev-vdW-DF2": [3.7, 5.3, 6.4], "r²SCAN+rVV10": [2.8, 4.5, 5.7], "optB88-vdW": [3.2, 4.8, 6.0], "RPBE": [3.4, 5.0, 6.1], "range": [0.9, 0.8, 0.7], "range_without_RPBE": [0.9, 0.8, 0.7]}}}, "in_rev-vdW-DF2": {"apart": {"CH2C(O)CHCCHC*": "C to 3 Ru (×2); C to 1 Ru (×4); O to 1 Ru", "O*": "O to 3 Ru", "CHC(O)CHCCHC*": "C to 3 Ru; C to 1 Ru (×3); C to 2 Ru (×2); O to 1 Ru", "OH*": "O to 3 Ru"}, "along_the_path": {"before": {"eV_against_the_top_on_the_structures_mesh": -1.25, "parting_C8–H9_Å": 1.11, "forming_H9–O12_Å": 2.33, "bonded": "C to 3 Ru; C to 1 Ru (×4); C to 2 Ru; O to 1 Ru; O to 3 Ru"}, "top": {"eV_against_the_top_on_the_structures_mesh": 0.0, "parting_C8–H9_Å": 1.57, "forming_H9–O12_Å": 1.26, "bonded": "C to 3 Ru; C to 1 Ru (×3); C to 2 Ru (×2); H to 1 Ru; O to 1 Ru; O to 3 Ru"}, "after": {"eV_against_the_top_on_the_structures_mesh": -0.73, "parting_C8–H9_Å": 2.95, "forming_H9–O12_Å": 0.98, "bonded": "C to 3 Ru; C to 1 Ru (×3); C to 2 Ru (×2); O to 1 Ru; O to 3 Ru"}}, "at_the_top": {"bonds_to_the_slab_Å": {"C1–Ru(s)": [2.01, 2.01, 2.09], "C2–Ru(s)": [2.19], "C4–Ru(s)": [2.08, 2.21], "C5–Ru(s)": [2.26], "C7–Ru(s)": [2.31], "C8–Ru(s)": [2.16, 2.17], "H9–Ru(s)": [1.91], "O11–Ru(s)": [2.11], "O12–Ru(s)": [2.08, 2.12, 2.14]}, "own_bonds_Å": {"C1–C2": 1.44, "C2–C4": 1.43, "C4–C5": 1.45, "C5–C7": 1.49, "C7–C8": 1.5, "C7–O11": 1.3, "H9–O12": 1.26}, "bader_charge_e": -2.12, "bader_charges_e": {"C1": -0.49, "C2": -0.07, "C4": -0.27, "C5": -0.12, "C7": 0.66, "C8": -0.42, "O11": -1.05, "O12": -0.93}, "work_function_eV": {"clean": 5.3, "with_it": 4.84}, "d_band_centre_of_the_bonded_atoms_when_clean_eV": -1.46, "largest_move_of_a_slab_atom_Å": 0.18, "wavenumbers_cm-1": "1570i 155 197 269 297 305 313 339 393 418 433 436 463 484 505 524 574 611 642 725 765 815 837 978 1023 1068 1103 1138 1140 1236 1323 1337 1427 2978 3000 3021", "structure_Å": "C1 0.00 0.00 1.27; C2 -0.85 -0.80 2.11; H3 -1.43 -0.38 2.94; C4 -1.00 -2.16 1.67; C5 -1.84 -3.25 2.14; H6 -2.59 -3.16 2.93; C7 -1.07 -4.52 2.02; C8 0.41 -4.42 1.81; H9 0.88 -5.92 1.88; H10 1.00 -3.92 2.59; O11 -1.64 -5.68 2.09; O12 1.19 -7.06 1.44; Ru(s) -1.49 -0.77 0.01; Ru(s) 1.38 -0.82 0.05; Ru(s) -0.08 1.63 0.09; Ru(s) 0.03 -3.10 0.14; Ru(s) -2.78 -3.16 0.09; Ru(s) -1.51 -5.54 0.00; Ru(s) 1.28 -5.41 0.08; Ru(s) 2.60 -7.80 0.04; Ru(s) -0.11 -7.88 0.04"}}, "run_times": ["a search for a fragment's poses with the learned potential PET-MAD (75 atoms): 507 s on 16 vCPUs (AMD EPYC).", "a search for a step's saddles with the learned potential PET-MAD (76 atoms): 1,069 s on 16 vCPUs (AMD EPYC).", "rev-vdW-DF2 search for a saddle and its ends in our DFT code, with the learned potential PET-MAD choosing the steps (76 atoms): 524 s on 16 vCPUs (AMD EPYC).", "rev-vdW-DF2 relaxation of a slab in our DFT code (64 atoms): 29 s on 16 vCPUs (AMD EPYC).", "rev-vdW-DF2 single point on a slab in our DFT code, with a search for lower electronic states, 3 runs (64 to 76 atoms): 16 to 310 s each on 16 vCPUs (AMD EPYC).", "r²SCAN+rVV10 single point on a slab in our DFT code, with a search for lower electronic states, 2 runs (64 to 76 atoms): 130 to 144 s each on 16 vCPUs (AMD EPYC).", "optB88-vdW single point on a slab in our DFT code, with a search for lower electronic states, 2 runs (64 to 76 atoms): 32 to 123 s each on 16 vCPUs (AMD EPYC, Intel Xeon).", "RPBE single point on a slab in our DFT code, with a search for lower electronic states, 2 runs (64 to 76 atoms): 24 to 51 s each on 16 vCPUs (AMD EPYC).", "searches for saddles and their ends with a learned potential, and not DFT (76 atoms): 5 s on one shared H100.", "rev-vdW-DF2 force constants of an adsorbate by finite differences in our DFT code, 2 runs (76 atoms): 757 to 1,118 s each on 16 vCPUs (Intel Xeon)."]}